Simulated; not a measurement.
{"formula": "SrRuO3", "space_group": "P6_3mc", "property": "electric field gradients and quadrupole couplings", "method": {"name": "r²SCAN", "program": "dft", "known_error": "In our tests on 74 crystals, none a known magnet or with a U, 83 quadrupole couplings lay typically 10% from the measured ones, but small ones can be far off, and in four salts with nearly degenerate d orbitals Fe's Mössbauer splittings were mostly 1.6 to 3 times too large."}, "notes": ["The gradients are for atoms at rest. Vzz is the tensor's principal value of largest size. A coupling is the size of eQVzz/h, for the isotope's tabulated quadrupole moment Q (Stone, IAEA, INDC(NDS)-0833, 2021).", "The remaining notes are on the crystal's structure and ground state.", "r²SCAN can choose the wrong magnetic order, or give one to a crystal that really has none."], "caution": "The crystal's structure or ground state is in some doubt; see the notes after the results.", "values": {"sites": {"Sr": {"Vzz_1e21_V_per_m2": 2.05, "asymmetry": 0.0, "isotope": "87Sr", "quadrupole_coupling_size_MHz": 15.1, "highest_NQR_line_MHz": 2.52}, "Ru": {"Vzz_1e21_V_per_m2": 10.3, "asymmetry": 0.0, "isotope": "101Ru", "quadrupole_coupling_size_MHz": 114, "highest_NQR_line_MHz": 34.3}, "O": {"Vzz_1e21_V_per_m2": -6.71, "asymmetry": 0.52, "Vzz_axis": "at right angles to c", "isotope": "17O", "quadrupole_coupling_size_MHz": 4.16, "highest_NQR_line_MHz": 1.19}}}, "structure": {"cell": {"a": 5.564, "c": 5.112}, "sites": [["Sr", "2b", "1/3", "2/3", 0], ["Ru", "2a", 0, 0, 0.1319], ["O", "6c", 0.1584, 0.8416, 0.3783]], "relaxed_in": "r²SCAN", "starting_structure": "a calculated one from the Alexandria database"}, "ground_state": {"method": "r²SCAN", "program": "dft", "energy_above_hull_meV_per_atom": 95, "magnetic_order": "antiferromagnetic"}, "notes_on_the_results": {"notes": ["By Löwdin's projections, O's p orbital along the axis of Vzz holds 1.74 electrons, and the two across it 1.57 each on average. These counts move charge from anions to cations, so they compare only between sites with like neighbours, and to about 0.03 electron. In our tests an imbalance of under 0.2 electron followed the gradient poorly.", "The gradients are those of the magnetic state, whose order, uneven filling of the orbitals or slight distortion can give a site a gradient or an asymmetry that the structure's symmetry forbids. Where it makes a site's atoms differ, the largest is given. Vzz runs from −6.71 to −5.25 at O, from +1.08 to +2.05 at Sr and from +8.9 to +10.3 at Ru. An NQR line leaves out the hyperfine field of that order, which would split it.", "The remaining notes are on the crystal's structure and ground state.", "The crystal lies 95 meV per atom above another structure of this formula, one from the Materials Project in space group Pnma.", "In its magnetic order, a distortion shifts atoms by up to 0.07 Å, which is averaged out in the structure that is given.", "Without a U, the gap in r²SCAN of a compound with moments on an open d shell can be several times too narrow.", "The ground state leaves out spin–orbit coupling, which is strong on Ru, and can change or remove the moments, and with them the order and any gap."]}, "run_times": {"this_property": ["r²SCAN single point with electric field gradients (20 atoms, 500 k-points, spin-polarised): 58 s on 16 vCPUs (AMD EPYC).", "r²SCAN single point (20 atoms, 500 k-points, spin-polarised): 58 s on 16 vCPUs (AMD EPYC).", "Together these used 31 vCPU-minutes."]}}